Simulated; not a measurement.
{"formula": "NpB12", "space_group": "Fm-3m", "property": "plasma frequency and Fermi velocity", "method": {"name": "r²SCAN", "program": "The DFT code and BoltzTraP2 26.3.1", "known_error": "In our tests on 28 metals, its plasma frequencies missed the measured ones by 13% in the median and were mostly too high, most of all in the magnets Fe and FeSn, at 1.7 and 2.6 times the measured."}, "notes": ["BoltzTraP2 interpolated the bands from 198 irreducible k-points. The sums over the Fermi surface are at 300 K, without spin–orbit coupling. The plasma frequency is Drude's, unscreened. All electrons are taken to have one mean free path λ, which isn't calculated. Correlations that make electrons heavier are left out.", "In reality an actinide's 5f bands are much changed by spin–orbit coupling and by correlation, which are left out, so these figures are only a rough guide wherever those bands reach the Fermi level.", "These are the figures of the magnetic order that is given, and can change much with that order.", "The remaining notes are on the crystal's structure and ground state.", "A partly filled 5f shell has several states in r²SCAN, and a calculation can end in one that is up to 0.1 eV per atom above the lowest, with another gap and another ranking of the magnetic orders. In our tests, r²SCAN's volumes for metals with moments on uranium, plutonium or americium ran from 6% too small to 15% too large.", "The ground state's moments on neptunium are the spins alone, without the orbital moments that spin–orbit coupling brings. The real moments on neptunium, and their order, may be quite different, and in many such metals they vanish.", "DFT can miss strong correlation in the 5f bands of neptunium, so the real states at the Fermi level may be quite different.", "r²SCAN can give a metal moments that are too large, or that the real one lacks, and can choose the wrong order."], "structure": {"cell": {"a": 7.484}, "sites": [["Np", "4a", 0, 0, 0], ["B", "48i", 0.5, 0.1691, 0.1691]], "relaxed_in": "r²SCAN", "starting_structure": "a calculated one from the Materials Project"}, "values": {"plasma_frequency_eV": 3.91, "rms_fermi_velocity_1e5_m_per_s": 3.99, "resistivity_times_mean_free_path_1e-16_ohm_m2": 16.7, "spin_polarisation_of_current_percent": -60}, "ground_state": {"method": "r²SCAN", "program": "dft", "energy_above_hull_meV_per_atom": 0, "magnetic_order": "ferromagnetic"}, "notes_on_the_results": {"notes": ["The mean plasma frequency is 1.74 eV for the majority spin and 3.50 eV for the minority spin, which add in squares. In these sums the two spins have 0.24 and 0.06 states per eV and atom, with root-mean-square velocities of 1.99 and 7.85 × 10⁵ m/s. With one relaxation time, the current's spin polarisation is 60%, in favour of the minority spin."]}, "run_times": {"this_property": ["r²SCAN single point with band energies, 3 runs (13 atoms, 1,024 k-points, spin-polarised): from 27 s (bands at 85 k-points) to 32 s (bands at 320 k-points) on 16 vCPUs, summing to 86 s.", "BoltzTraP2, band interpolation and Boltzmann transport, 2 runs (13 atoms, 7 bands): 7 s (85 irreducible k-points) and 8 s (198 irreducible k-points) on 4 vCPUs (AMD EPYC).", "Together these used 24 vCPU-minutes."]}}